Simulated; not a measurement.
{"formula": "K2NaCo(CN)6", "space_group": "P2_1/c", "property": "spin–orbit splittings at the band edges", "method": {"name": "r²SCAN with spin–orbit coupling", "program": "dft", "known_error": "In our tests on 11 semiconductors with no atom heavier than tellurium, r²SCAN's split-off energies were typically 5% under the measured ones (in Carrier and Wei, arXiv:cond-mat/0403409), while its gaps are usually too narrow, and its spin splittings have had only one test against measurement (Sakano et al., arXiv:1205.3005)."}, "notes": ["The bands, and so the gap, were made self-consistent with spin–orbit coupling, with no atom moved.", "The crystal has an inversion, which with time reversal keeps every level twofold, so no band's spins are split.", "Coordinates of k are in the reciprocal axes of the conventional cell.", "The remaining notes are on the crystal's structure and ground state.", "The gap in r²SCAN is typically 20 to 30% too narrow, by our tests.", "r²SCAN puts the magnetic metals Cr, Fe and Co too low in energy beside many of their compounds, so this crystal's energy above the hull may be too high."], "values": {"r²SCAN_gap_without_the_coupling_eV": 4.84, "r²SCAN_gap_with_the_coupling_eV": 4.83, "valence_top_at": "Γ", "conduction_bottom_at": "zone-boundary point k = (0.5, 0.5, −0.5)", "valence_spin_splitting_meV": 0, "valence_spin_splitting_coefficient_α_eV_Å": 0, "conduction_spin_splitting_meV": 0, "conduction_spin_splitting_coefficient_α_eV_Å": 0}, "structure": {"cell": {"a": 6.997, "b": 7.516, "c": 12.257, "beta": 123.5}, "sites": [["K", "4e", 0.2159, 0.0819, 0.7454], ["Na", "2a", 0, 0, 0], ["Co", "2d", 0.5, 0, 0.5], ["C", "4e", 0.2429, 0.1314, 0.4616], ["C", "4e", 0.324, 0.7084, 0.9511], ["C", "4e", 0.4161, 0.0282, 0.3273], ["N", "4e", 0.0803, 0.2115, 0.4351], ["N", "4e", 0.2094, 0.6653, 0.4193], ["N", "4e", 0.3616, 0.0488, 0.2198]], "relaxed_in": "r²SCAN", "starting_structure": "a measured one from the Crystallography Open Database"}, "ground_state": {"method": "r²SCAN", "program": "dft", "energy_above_hull_meV_per_atom": 61, "magnetic_order": "none"}, "notes_on_the_results": {"notes": ["Without the coupling, neither edge is a threefold level that lies clear of the other bands, so no split-off energy is given."]}, "run_times": {"this_property": ["r²SCAN+SOC single point with band energies (32 atoms, 24 k-points, with a search for the band edges over many further k-points): 28 s on 16 vCPUs (AMD EPYC)."]}}